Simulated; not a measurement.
{"formula": "Tl2PbPo2", "space_group": "R-3m", "property": "effective masses", "method": {"name": "r²SCAN+rVV10 without spin–orbit coupling or phonons, as the bare bands' conductivity masses, averaged over each edge's carriers at 300 K", "program": "The DFT code and BoltzTraP2 26.3.1", "known_error": "In our tests on two lead chalcogenides, of whose gaps spin–orbit coupling takes much, masses without it were about four times the measured ones or more."}, "notes": ["A carrier's mass is the harmonic mean over directions.", "The distance to the next band is the least at one k-point, among the states within 0.1 eV of the edge.", "Coordinates of k are in the reciprocal axes of the conventional cell.", "The remaining notes are on the crystal's structure and ground state.", "Nearly all the compounds of Po from which the hull is built are copies of like elements' compounds, so a missing competing phase is likelier than usual.", "Without spin–orbit coupling, the gap in r²SCAN+rVV10 of a compound of Pb, Bi or Po can be far wider than the real one, as it is in PbTe and Bi₂Te₃.", "With spin–orbit coupling a gap in r²SCAN+rVV10 is usually too narrow, so it needn't be nearer the real one than the gap without."], "caution": "Some of these results are doubtful; see the notes after them.", "values": {"electron_mass_mₑ": 0.17, "electron_masses_by_direction_mₑ": {"in the ab plane": 0.19, "along c": 0.15}, "electron_density_of_states_mass_mₑ": 0.58, "effective_density_of_conduction_states_at_300_K_per_cm3": 1.1e+19, "conduction_bottom_at": "zone-boundary point k = (0, 0.5, 1)", "distance_to_the_next_conduction_band_eV": 0.48, "hole_mass_mₑ": 0.15, "hole_masses_by_direction_mₑ": {"in the ab plane": 0.11, "along c": 0.83}, "hole_density_of_states_mass_mₑ": 0.2, "effective_density_of_valence_states_at_300_K_per_cm3": 2.2e+18, "valence_top_at": "zone-boundary point k = (0, 0, 1.5)", "distance_to_the_next_valence_band_eV": 0.6}, "structure": {"cell": {"a": 4.791, "c": 27.035}, "sites": [["Tl", "6c", 0, 0, 0.2013], ["Pb", "3a", 0, 0, 0], ["Po", "6c", 0, 0, 0.4013]], "relaxed_in": "r²SCAN+rVV10", "starting_structure": "a guess, made by putting other elements into another crystal's structure, with its cell estimated from like compounds, by learned potentials and a fit to DFT's volumes"}, "ground_state": {"method": "r²SCAN+rVV10", "program": "dft", "energy_above_hull_meV_per_atom": 35, "magnetic_order": "none"}, "notes_on_the_results": {"notes": ["Spin–orbit coupling, which is left out, takes much of HSE06's gap, so the real masses may be far from these, and even several times lighter.", "With spin–orbit coupling HSE06 leaves little or no gap, so the real crystal may be a semimetal without these band edges.", "The remaining notes are on the crystal's structure and ground state.", "The crystal's relaxation began in space group C2/m with 5 atoms in the primitive cell, and ended within 0.03 Å of the higher symmetry of space group R-3m.", "Spin–orbit coupling takes the ground state's density of states at the Fermi level from 0.00 to 0.03 per eV per atom."]}, "run_times": {"this_property": ["r²SCAN+rVV10 single point with band energies (5 atoms, 147 k-points, bands at 85 k-points): 10 s on 4 vCPUs (AMD EPYC).", "r²SCAN+rVV10 single point with band energies, 4 runs (5 atoms, 147 k-points): from 7 s (bands at 320 k-points) to 17 s (bands at 291 k-points) on 16 vCPUs, summing to 47 s.", "BoltzTraP2, band interpolation and Boltzmann transport (5 atoms, 3 bands, 597 irreducible k-points): 6 s on 4 vCPUs (Intel Xeon).", "Together these used 14 vCPU-minutes."]}}